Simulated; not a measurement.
{"formula": "Sc2HfS5", "space_group": "Cmcm", "property": "band gap under pressure", "method": {"name": "r²SCAN, from cells of slightly less and more volume with the shape and atoms relaxed, at 0 K", "program": "dft", "known_error": "In our tests of r²SCAN on nine mostly stiff crystals without moments, the gap's dE/d ln V was on average 1.0 eV from the measured one and its dE/dP 7 meV per GPa, though a soft crystal's error per GPa can be many times that."}, "notes": ["The slopes leave out spin–orbit coupling, which can change them.", "The remaining notes are on the crystal's structure and ground state.", "The gap in r²SCAN is typically 20 to 30% too narrow, by our tests."], "values": {"gap_slope_with_pressure_meV_per_GPa": -81.6, "gap_slope_with_log_volume_eV": 5.08, "least_direct_gap_slope_with_log_volume_eV": 3.0, "hydrostatic_bulk_modulus_GPa": 62.2}, "structure": {"cell": {"a": 5.012, "b": 12.272, "c": 12.311}, "sites": [["Sc", "8f", 0, 0.1458, 0.0545], ["Hf", "4c", 0, 0.7997, 0.25], ["S", "4c", 0, 0.2482, 0.25], ["S", "8f", 0, 0.0474, 0.6216], ["S", "8f", 0, 0.3186, 0.5742]], "relaxed_in": "r²SCAN", "starting_structure": "a calculated one from the Alexandria database"}, "ground_state": {"method": "r²SCAN", "program": "dft", "energy_above_hull_meV_per_atom": 76, "band_gap_eV": 1.76, "band_gap_with_spin_orbit_eV": 1.75, "magnetic_order": "none"}, "notes_on_the_results": {"notes": ["With 2% less and more volume (steps of 0.02 in ln V), and the shape and atoms relaxed, the pressure changes by +1.27 and −1.22 GPa, which is a bulk modulus of 62.2 GPa. Each 1% of volume changes a by 0.12%, b by 0.57% and c by 0.31%.", "The r²SCAN gap changes by −106 meV when squeezed and by +97 meV when stretched, so dE/d ln V is 5.08 eV and dE/dP is −81.6 meV per GPa.", "The least direct gap changes by −62 meV when squeezed and by +58 meV when stretched, so its dE/d ln V is 3.00 eV and its dE/dP is −48.2 meV per GPa."]}, "run_times": {"this_property": ["r²SCAN relaxation in a fixed cell, 6 runs (16 atoms, 108 k-points): from 8 s (3 steps) to 56 s (6 steps) on 16 vCPUs, summing to 2.5 min.", "r²SCAN single point with band energies, 3 runs (16 atoms, 24 k-points, bands at 23 k-points): 14 to 40 s each on 4 vCPUs (Intel Xeon), summing to 93 s.", "Together these used 46 vCPU-minutes."]}}